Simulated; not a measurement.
{"formula": "K2Be2Si6O15", "space_group": "Cmc2_1", "property": "electric field gradients and quadrupole couplings", "method": {"name": "r²SCAN", "program": "dft", "known_error": "In our tests on 74 crystals, 83 quadrupole couplings of various elements lay typically 10% from the measured ones, and within 25% four times in five, though small ones can be far off."}, "notes": ["The gradients are for atoms at rest. Vzz is the tensor's principal value of largest size. A coupling is the size of eQVzz/h, for the isotope's tabulated quadrupole moment Q (Stone, IAEA, INDC(NDS)-0833, 2021). A site's number counts its element's sites in the structure's order.", "The remaining notes are on the crystal's structure and ground state.", "The gap in r²SCAN is typically 20 to 30% too narrow, by our tests."], "structure": {"cell": {"a": 7.474, "b": 15.52, "c": 11.454}, "sites": [["K", "4a", 0, 0.0966, 0], ["K", "4a", 0, 0.2423, 0.2774], ["Be", "8b", 0.1532, 0.382, 0.6431], ["Si", "4a", 0, 0.3511, 0.8813], ["Si", "4a", 0, 0.4526, 0.419], ["Si", "8b", 0.2065, 0.0558, 0.7256], ["Si", "8b", 0.2112, 0.2111, 0.5495], ["O", "4a", 0, 0.0746, 0.7657], ["O", "4a", 0, 0.2037, 0.5131], ["O", "4a", 0, 0.3567, 0.7421], ["O", "4a", 0, 0.4025, 0.5406], ["O", "4a", 0, 0.4452, 0.9406], ["O", "8b", 0.1777, 0.425, 0.3449], ["O", "8b", 0.18, 0.3012, 0.9259], ["O", "8b", 0.2276, 0.0378, 0.174], ["O", "8b", 0.2325, 0.2001, 0.1073], ["O", "8b", 0.2359, 0.3681, 0.1353]], "relaxed_in": "r²SCAN", "starting_structure": "a measured one from the Crystallography Open Database"}, "values": {"sites": {"K1": {"Vzz_1e21_V_per_m2": 2.25, "asymmetry": 0.77, "Vzz_axis": "at 59° to its shortest bond (to O)", "isotope": "39K", "quadrupole_coupling_size_MHz": 3.28, "highest_NQR_line_MHz": 1.8}, "K2": {"Vzz_1e21_V_per_m2": 2.52, "asymmetry": 0.5, "Vzz_axis": "along b", "isotope": "39K", "quadrupole_coupling_size_MHz": 3.67, "highest_NQR_line_MHz": 1.91}, "Be": {"Vzz_1e21_V_per_m2": -0.34, "asymmetry": 0.42, "isotope": "9Be", "quadrupole_coupling_size_MHz": 0.44, "highest_NQR_line_MHz": 0.226}, "Si1": {"Vzz_1e21_V_per_m2": -1.81, "asymmetry": 0.16}, "Si2": {"Vzz_1e21_V_per_m2": -2.22, "asymmetry": 0.54}, "Si3": {"Vzz_1e21_V_per_m2": -3.2, "asymmetry": 0.01}, "Si4": {"Vzz_1e21_V_per_m2": -3.02, "asymmetry": 0.15}, "O1": {"Vzz_1e21_V_per_m2": 8.55, "asymmetry": 0.3, "isotope": "17O", "quadrupole_coupling_size_MHz": 5.29, "highest_NQR_line_MHz": 1.56}, "O2": {"Vzz_1e21_V_per_m2": 9.12, "asymmetry": 0.2, "isotope": "17O", "quadrupole_coupling_size_MHz": 5.64, "highest_NQR_line_MHz": 1.68}, "O3": {"Vzz_1e21_V_per_m2": 6.44, "asymmetry": 0.66, "isotope": "17O", "quadrupole_coupling_size_MHz": 3.99, "highest_NQR_line_MHz": 1.12}, "O4": {"Vzz_1e21_V_per_m2": 6.71, "asymmetry": 0.71, "isotope": "17O", "quadrupole_coupling_size_MHz": 4.15, "highest_NQR_line_MHz": 1.15}, "O5": {"Vzz_1e21_V_per_m2": 8.83, "asymmetry": 0.11, "isotope": "17O", "quadrupole_coupling_size_MHz": 5.47, "highest_NQR_line_MHz": 1.64}, "O6": {"Vzz_1e21_V_per_m2": 8.65, "asymmetry": 0.2, "isotope": "17O", "quadrupole_coupling_size_MHz": 5.35, "highest_NQR_line_MHz": 1.59}, "O7": {"Vzz_1e21_V_per_m2": 8.46, "asymmetry": 0.36, "isotope": "17O", "quadrupole_coupling_size_MHz": 5.24, "highest_NQR_line_MHz": 1.53}, "O8": {"Vzz_1e21_V_per_m2": 6.29, "asymmetry": 0.2, "isotope": "17O", "quadrupole_coupling_size_MHz": 3.89, "highest_NQR_line_MHz": 1.16}, "O9": {"Vzz_1e21_V_per_m2": 5.82, "asymmetry": 0.3, "isotope": "17O", "quadrupole_coupling_size_MHz": 3.6, "highest_NQR_line_MHz": 1.06}, "O10": {"Vzz_1e21_V_per_m2": 9.15, "asymmetry": 0.21, "isotope": "17O", "quadrupole_coupling_size_MHz": 5.66, "highest_NQR_line_MHz": 1.68}}}, "ground_state": {"method": "r²SCAN", "program": "dft", "energy_above_hull_meV_per_atom": 0, "magnetic_order": "none"}, "run_times": {"this_property": ["r²SCAN single point with electric field gradients (50 atoms, 72 k-points): 28 s on 16 vCPUs (AMD EPYC)."]}}